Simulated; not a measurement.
{"formula": "Cu2Cl3", "space_group": "Cc", "property": "Bader charges", "method": {"name": "r²SCAN+U (U = 3 eV on Cu), with Bader's analysis of the density", "program": "our DFT code", "known_error": "In our tests on over 100 crystals, our DFT code's and VASP's mean charges of an element differed by 0.01 e in the median, and by about 0.3 e at most, in perchlorates, where our DFT code's match a calculation with all the electrons."}, "notes": ["Sites are numbered by element in the order of the structure's list, and are given only where an element's atoms differ by 0.05 e or more.", "A Bader charge is not an oxidation state: in a salt it's usually smaller, and in an alloy it also counts how the atoms share the space.", "Our own script averages the atoms' charges, and gives any maximum of the density on a bond between two like atoms of a non-metal or metalloid to those atoms.", "The remaining notes are on the crystal's structure and ground state.", "In our tests on five chlorides and bromides, the gap in r²SCAN with a U was up to 1.5 eV too narrow.", "r²SCAN+U can choose the wrong magnetic order, or give one to a crystal that really has none."], "caution": "The crystal's structure or ground state is in some doubt; see the notes after the results.", "structure": {"cell": {"a": 6.285, "b": 11.275, "c": 6.438, "beta": 107.21}, "sites": [["Cu", "4a", 0, 0.0705, 0], ["Cu", "4a", 0.0592, 0.2761, 0.5045], ["Cl", "4a", 0.1536, 0.0848, 0.3637], ["Cl", "4a", 0.1503, 0.4139, 0.3057], ["Cl", "4a", 0.1755, 0.2383, 0.8656]], "relaxed_in": "r²SCAN+U (U = 3 eV on Cu)", "starting_structure": "a calculated one from the Alexandria database"}, "values": {"mean_charges_e": {"Cu": 0.82, "Cl": -0.55}, "charges_of_unlike_sites_e": {"Cl1": -0.56, "Cl2": -0.52, "Cl3": -0.57}, "mean_basin_volumes_Å3": {"Cu": 13.8, "Cl": 27.1}}, "ground_state": {"method": "r²SCAN+U", "program": "our DFT code", "energy_above_hull_meV_per_atom": 50, "magnetic_order": "ferromagnetic"}, "notes_on_the_results": {"notes": ["The remaining notes are on the crystal's structure and ground state.", "The crystal's relaxation moved far from the starting structure.", "Another structure of this formula, one built by analogy with a form of Ag₂Cl₃, in space group P-1, lies 44 meV per atom below the crystal."]}, "run_times": {"this_property": ["Our DFT code, r²SCAN+U single point with Bader charges (10 atoms, 192 k-points, spin-polarised): 56 s on 16 vCPUs (Intel Xeon)."]}}